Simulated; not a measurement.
{"formula": "YMgAg4Al2", "space_group": "R-3m", "property": "electric field gradients and quadrupole couplings", "method": {"name": "r²SCAN", "program": "dft", "known_error": "In our tests on 74 crystals, 83 quadrupole couplings of various elements lay typically 10% from the measured ones, and within 25% four times in five, though small ones can be far off."}, "notes": ["The gradients are for atoms at rest. Vzz is the tensor's principal value of largest size. A coupling is the size of eQVzz/h, for the isotope's tabulated quadrupole moment Q (Stone, IAEA, INDC(NDS)-0833, 2021). A site's number counts its element's sites in the structure's order."], "caution": "Some of these results are doubtful; see the notes after them.", "structure": {"cell": {"a": 4.548, "c": 24.978}, "sites": [["Y", "3a", 0, 0, 0], ["Mg", "3b", 0, 0, 0.5], ["Ag", "6c", 0, 0, 0.1283], ["Ag", "6c", 0, 0, 0.3941], ["Al", "6c", 0, 0, 0.2476]], "relaxed_in": "r²SCAN", "starting_structure": "a calculated one from the Alexandria database"}, "values": {"sites": {"Y": {"Vzz_1e21_V_per_m2": -2.12, "asymmetry": 0.0}, "Mg": {"Vzz_1e21_V_per_m2": 0.19, "asymmetry": 0.0, "isotope": "25Mg", "quadrupole_coupling_size_MHz": 0.93, "highest_NQR_line_MHz": 0.279}, "Ag1": {"Vzz_1e21_V_per_m2": -1.34, "asymmetry": 0.0}, "Ag2": {"Vzz_1e21_V_per_m2": 7.86, "asymmetry": 0.0}, "Al": {"Vzz_1e21_V_per_m2": 1.32, "asymmetry": 0.0, "Vzz_axis": "along c (towards a neighbouring Ag)", "isotope": "27Al", "quadrupole_coupling_size_MHz": 4.67, "highest_NQR_line_MHz": 1.4}}}, "ground_state": {"method": "r²SCAN", "program": "dft", "energy_above_hull_meV_per_atom": 87, "magnetic_order": "none"}, "notes_on_the_results": {"notes": ["By Löwdin's projections, Al's p orbital along the axis of Vzz holds 0.97 electrons, and the two across it 1.00 each on average. These counts move charge from anions to cations, so they compare only between sites with like neighbours, and to about 0.03 electron. In our tests an imbalance of under 0.2 electron followed the gradient poorly.", "At Y, Mg, Ag1 and Ag2, a coarser mesh of k-points may change the gradient by up to a quarter, or by 0.04 × 10²¹ V/m² where it is small."]}, "run_times": {"this_property": ["r²SCAN single point with electric field gradients, 2 runs (8 atoms): 7 s (1,372 k-points) and 11 s (2,916 k-points) on 16 vCPUs (AMD EPYC).", "r²SCAN single point (8 atoms, 722 k-points): 11 s on 4 vCPUs (AMD EPYC).", "Together these used 5.5 vCPU-minutes."]}}